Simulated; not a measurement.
{"formula": "Sr2AgSb2", "space_group": "C2/m", "property": "electric field gradients and quadrupole couplings", "method": {"name": "r²SCAN+rVV10", "program": "dft", "known_error": "In our tests on 74 crystals, 83 quadrupole couplings of various elements lay typically 10% from the measured ones, and within 25% four times in five, though small ones can be far off."}, "notes": ["The gradients are for atoms at rest. Vzz is the tensor's principal value of largest size. A coupling is the size of eQVzz/h, for the isotope's tabulated quadrupole moment Q (Stone, IAEA, INDC(NDS)-0833, 2021). A site's number counts its element's sites in the structure's order.", "Spin–orbit coupling is left out, which can move the gradients at and beside Sb. In our tests it moved some heavy elements' by next to nothing, and Bi's in Bi₂Se₃ by over half."], "caution": "Some of these results are doubtful; see the notes after them.", "structure": {"cell": {"a": 12.184, "b": 4.68, "c": 11.872, "beta": 113.36}, "sites": [["Sr", "4i", 0.0787, 0, 0.4024], ["Sr", "4i", 0.3112, 0, 0.8486], ["Ag", "4i", 0.414, 0, 0.182], ["Sb", "4i", 0.0604, 0, 0.9193], ["Sb", "4i", 0.3339, 0, 0.3655]], "relaxed_in": "r²SCAN+rVV10", "starting_structure": "a calculated one from the Alexandria database"}, "values": {"sites": {"Sr1": {"Vzz_1e21_V_per_m2": -2.61, "asymmetry": 0.04, "isotope": "87Sr", "quadrupole_coupling_size_MHz": 19.3, "highest_NQR_line_MHz": 3.21}, "Sr2": {"Vzz_1e21_V_per_m2": 3.42, "asymmetry": 0.34, "isotope": "87Sr", "quadrupole_coupling_size_MHz": 25.2, "highest_NQR_line_MHz": 4.17}, "Ag": {"Vzz_1e21_V_per_m2": 14.9, "asymmetry": 0.26}, "Sb1": {"Vzz_1e21_V_per_m2": 35.0, "asymmetry": 0.46, "Vzz_axis": "towards a neighbouring Sb", "isotope": "121Sb", "quadrupole_coupling_size_MHz": 459, "highest_NQR_line_MHz": 133}, "Sb2": {"Vzz_1e21_V_per_m2": 15.8, "asymmetry": 0.0, "Vzz_axis": "towards a neighbouring Ag", "isotope": "121Sb", "quadrupole_coupling_size_MHz": 207, "highest_NQR_line_MHz": 62.1}}}, "ground_state": {"method": "r²SCAN+rVV10", "program": "dft", "energy_above_hull_meV_per_atom": 87, "magnetic_order": "none"}, "notes_on_the_results": {"notes": ["By Löwdin's projections, Sb1's p orbital along the axis of Vzz holds 0.99 electrons, and the two across it 1.42 each on average; Sb2's p orbital along the axis of Vzz holds 1.27 electrons, and the two across it 1.38 each on average. These counts move charge from anions to cations, so they compare only between sites with like neighbours, and to about 0.03 electron. In our tests such counts followed large changes of a gradient, but not always those of about 10%.", "At Sr1, Sr2 and Ag, a coarser mesh of k-points may change the gradient by up to a quarter, or by 0.04 × 10²¹ V/m² where it is small.", "The remaining notes are on the crystal's structure and ground state.", "The ground state's bands, in r²SCAN+rVV10, touch or overlap only slightly, and that functional can close a real gap."]}, "run_times": {"this_property": ["r²SCAN+rVV10 single point with electric field gradients, 2 runs (10 atoms): 14 s (675 k-points) and 26 s (1,512 k-points) on 16 vCPUs (AMD EPYC).", "r²SCAN+rVV10 single point (10 atoms, 288 k-points): 12 s on 16 vCPUs (AMD EPYC).", "Together these used 14 vCPU-minutes."]}}